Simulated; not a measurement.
{"material": "A free film of rock salt (Fm-3m) GaN with (100) faces, 9 layers of cations thick, at its crystal's own lattice, bare", "series": ["A free film of a compound in the phase rock salt (Fm-3m) with (100) faces, 9 layers of cations thick, at its crystal's own lattice, bare. What changes is the compound.", "A free film of rock salt (Fm-3m) GaN with (100) faces, at its crystal's own lattice, bare. What changes is the thickness."], "method": "Plane-wave PAW DFT in VASP 6.6.1, with static nuclei and a 600 eV cutoff, on a neutral periodic film of Ga9N9 with 14 Å of vacuum and a dipole correction. It was cut from the crystal's r²SCAN+rVV10 structure (indexed on a cell of 4.218, 4.218 and 4.218 Å at 90.0°, 90.0° and 90.0°), with a face of 2.982 × 2.982 Å at 90.0°. Energies are on a 4×5 k-mesh that is shifted off Γ. Levels are on a 6×6 one with Γ, which can miss a band's edge, and so are HSE06's energies, as differences from r²SCAN+rVV10's. One-shot HSE06 is HSE06's energy and levels on r²SCAN+rVV10's orbitals, without self-consistency. There is no vibrational energy, substrate or electrode. The learned potential PET-MAD, with an electrostatic term of ours, relaxed 114 arrangements of a face on 1 cut between the layers of cations, with the inside held, and then 10 whole films. With its steps, r²SCAN+rVV10 relaxed 1 structure. No larger cell was searched, and no other phase unless the film fell into it. Every atom was free, with no symmetry. The other functionals' values are single points on that structure and on its crystal's. By our own marks, a film keeps its phase if at most a twentieth of its middle layers' bonds break, as few are new, and as vectors they lie within 0.35 Å of the crystal's on average. A bond that moves by over 1.2 Å counts as broken.", "known_errors": ["r²SCAN+rVV10's bare surface energies, as means over Wulff shapes, against 17 measured on oxides, nearly all by calorimetry on powders: 28% off on average (our mark is 25%), and 7 are too large in size; the changes between them are 79% off (mark 50%), and 37 of 49 go the right way. This missed our marks. The measurements disagree too: monoclinic ZrO2 has 3.45 J/m² by its heat of solution (Radha et al., 2009), and 1.93 by that of adsorbing water (Drazin and Castro, 2015).", "r²SCAN+rVV10's shifts of the outer atoms, against 18 from diffraction on TiO2, Al2O3, MgO and ZnO: 64% off on average (our mark is 40%), and 12 are too large in size; 16 of 18 have the right sign. This missed our marks.", "The crystals' ionisation energies in HSE06, one-shot or self-consistent, against 9 from photoemission on oxides and GaN: 7% off on average (our mark is 10%), and 3 are too large in size; the changes between them are 71% off (mark 50%), and 24 of 27 go the right way. This missed our marks.", "A search with twice the effort, from another seed, found a lower form, by over 0.02 J/m², in 0 of 40 bare films that keep their phase. The largest gain was 0.00 J/m², or 0% of their mean surface energy.", "The records give the forms so found, but a film with no such start may have missed as much.", "In PBEsol, Quantum ESPRESSO's energies for each area differ from VASP's by 1.1% on average, in 82 of our bare films.", "On average over the 22 of our bare GaN films that had both, one-shot HSE06 differs from self-consistent HSE06 by 0.2% in the energy for each area, +0.15 eV (+2.4%) in the ionisation energy and -0.00 eV (-0.1%) in the gap."], "thickness_at_the_crystal's_density_nm": 1.9, "r²SCAN+rVV10_phase": "Of the 30 bonds that its middle has as cut, it has broken 0, and it has made 0 new. As vectors they lie 0.00 Å from the crystal's. The coordination there is 6.0. So it keeps its phase.", "energies": {"about": "The film's energy over that of its crystal, for the area of its two faces, so it's their mean.", "surface_energy_J_per_m2": {"r²SCAN+rVV10": 1.402, "r²SCAN": 1.092, "PBEsol": 1.046, "LDA": 1.253, "one-shot HSE06": 1.024, "spread_as_percent_of_the_main_value": 27}, "the_compound's_usual_phase": "wurtzite (P6₃mc)", "the_film's_energy_over_that_phase's_crystal_meV_per_cation": {"r²SCAN+rVV10": 1040.7, "r²SCAN": 1064.1, "PBEsol": 1002.2, "LDA": 1027.0, "one-shot HSE06": 1098.0}, "its_own_crystal's_part_of_that_meV_per_cation": {"r²SCAN+rVV10": 867.8, "r²SCAN": 929.5, "PBEsol": 873.2, "LDA": 872.5, "one-shot HSE06": 971.7}}, "r²SCAN+rVV10_stress": {"about": "The film's stress beyond its crystal's, as the mean of its two faces. It's positive where a face would shrink, and x is along the cell's first axis.", "surface_stress_N_per_m": {"xx": 4.12, "yy": 4.11, "xy": 0.0}}, "levels_eV": {"the_top's_vacuum_over_the_bottom's": {"r²SCAN+rVV10": 0.0, "r²SCAN": 0.0, "PBEsol": 0.0, "LDA": 0.0}, "about_the_edges": "Against the vacuum beside each face. The film's own edges are its last filled and first empty levels, wherever in the film they lie. The crystal's edges are those of the bulk, placed by the mean potential at the middle layers' cations, so they leave out surface states and confinement.", "the_film's_own_edges": {"r²SCAN+rVV10": {"top": {"ionisation_energy": 4.82, "electron_affinity": 4.31}, "bottom": {"ionisation_energy": 4.82, "electron_affinity": 4.31}, "gap": 0.51}, "one-shot HSE06": {"top": {"ionisation_energy": 5.28, "electron_affinity": 4.07}, "bottom": {"ionisation_energy": 5.28, "electron_affinity": 4.07}, "gap": 1.21}}, "the_crystal's_edges": {"r²SCAN+rVV10": {"top": {"ionisation_energy": 4.88, "electron_affinity": 3.77}, "bottom": {"ionisation_energy": 4.88, "electron_affinity": 3.77}, "gap": 1.11}, "one-shot HSE06": {"top": {"ionisation_energy": 5.35, "electron_affinity": 3.55}, "bottom": {"ionisation_energy": 5.35, "electron_affinity": 3.55}, "gap": 1.8}}}, "r²SCAN+rVV10_structure": {"about": "Coordinations are Hoppe's effective ones, with their weighted bond lengths. An anion's charge is Bader's, with its hydrogens'. A face's anions are those down to 1.2 Å under its outer layer of cations.", "space_group_within_0.05_A": "P4/mmm", "its_cut_leaves_two_like_faces": true, "the_crystal": {"coordination": 6.0, "bond_A": 2.109, "bader_charge_e": 1.73, "anions": ["1 N on 6 cations at 2.11 Å, -1.73 e"]}, "layers_of_cations_from_the_top": {"coordination": [5.0, 6.0, 6.0, 6.0, 6.0, 6.0, 6.0, 6.0, 5.0], "bond_A": [2.1, 2.11, 2.108, 2.109, 2.109, 2.109, 2.108, 2.11, 2.1], "bader_charge_e": [1.67, 1.71, 1.74, 1.73, 1.74, 1.73, 1.74, 1.71, 1.67]}, "spacings_between_them_A": [2.054, 2.118, 2.107, 2.108, 2.108, 2.107, 2.118, 2.054], "their_changes_from_the_crystal's_percent": [-2.6, 0.4, -0.1, 0.0, 0.0, -0.1, 0.4, -2.6], "each_face's_anions_and_any_foreign_ones_inside": {"top": ["1 N on 5 cations at 2.11 Å, -1.65 e"], "bottom": ["1 N on 5 cations at 2.11 Å, -1.65 e"]}, "cell_A": [[2.982, 0.0, 0.0], [0.0, 2.982, 0.0], [0.0, 0.0, 30.9]], "fractional_positions": {"N": "0.0021 0.0006 0.7732; 0.5020 0.5005 0.7045; 0.0019 0.0004 0.6365; 0.5016 0.5003 0.5682; 0.0013 0.0000 0.5000; 0.5011 0.4998 0.4318; 0.0008 0.9996 0.3635; 0.5007 0.4995 0.2955; 0.0006 0.9994 0.2268", "Ga": "0.5021 0.5006 0.7714; 0.0020 0.0005 0.7050; 0.5019 0.5005 0.6364; 0.0016 0.0003 0.5682; 0.5013 0.5000 0.5000; 0.0010 0.9998 0.4318; 0.5008 0.4996 0.3636; 0.0006 0.9994 0.2951; 0.5005 0.4994 0.2286"}}, "run_times": ["a crystal's r²SCAN+rVV10 relaxation in VASP, with steps from PET-MAD, 2 runs (2 to 4 atoms): 236 to 391 s each on 8 vCPUs (AMD EPYC).", "a search of the faces with the learned potential PET-MAD, 2 runs (18 atoms): 42 to 61 s each on 16 vCPUs (Intel Xeon).", "a film's r²SCAN+rVV10 relaxation in VASP, with steps from PET-MAD (18 atoms): 438 s on 16 vCPUs (AMD EPYC).", "a film's single points in VASP, in r²SCAN+rVV10, r²SCAN, PBEsol and the LDA, with Bader's charges by critic2 (18 atoms): 353 s on 16 vCPUs (Intel Xeon).", "a film's one-shot HSE06 single point in VASP, after one in r²SCAN+rVV10 (18 atoms): 728 s on 16 vCPUs (AMD EPYC).", "a crystal's single points in VASP, in r²SCAN+rVV10, r²SCAN, PBEsol and the LDA, with Bader's charges by critic2, 3 runs (2 to 4 atoms): 108 to 286 s each on 8 vCPUs (AMD EPYC).", "a crystal's one-shot HSE06 single point in VASP, after one in r²SCAN+rVV10, 3 runs (2 to 4 atoms): 308 to 348 s each on 8 vCPUs (AMD EPYC)."]}